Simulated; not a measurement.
{"material": "LaAlO₃/LaAl₀.₅Ga₀.₅O₃ on LaAl₀.₅Ga₀.₅O₃(001)", "family": "junctions of perovskite oxides", "design": {"substrate": "LaAl0.5Ga0.5O3", "face": "001", "first": "LaAlO3", "second": "LaAl0.5Ga0.5O3"}, "junction": "LaAlO₃/LaAl₀.₅Ga₀.₅O₃ on LaAl₀.₅Ga₀.₅O₃(001)", "structure": "perovskite", "substrate": "LaAl₀.₅Ga₀.₅O₃", "face": "(001)", "method": {"program": "dft", "version": "0.2.0 for most permittivities and relaxations of superlattices", "settings": "PAW at 520 eV. Each layer is relaxed in r²SCAN as a strained bulk crystal. Its band edges are those of a dielectric-dependent hybrid, which is PBE0 with its share of exact exchange set once to the inverse of the layer's electronic permittivity in r²SCAN. r²SCAN adds the shifts from a finer k-mesh and from spin–orbit coupling. The potentials at the atoms of an r²SCAN superlattice line up the two layers, whose middles are held while the interfaces relax, and the barriers are the mean of its two interfaces'."}, "check_against_measurements": {"summary": "The barrier for holes was compared with five measured junctions (Schafranek et al., 2011; Treske et al., 2015; Baniecki et al., 2017; Kim et al., 2019; Hoffmann et al., 2026), which are too few for a verdict. Two of the five are photoemission values that their authors think 0.3 and 0.4 eV too small, and two more junctions were left out since laboratories disagree. Its mean error was 0.58 eV in a value, more than the measured values' mean size of 0.34 eV, and 0.43 eV in a change between two junctions, which beats predicting no change (0.73 eV) only through one of the five. Two barriers calculated as 1.1 eV were measured as 0.16 and 0.30 eV, and one calculated as −0.54 eV as 0.15 eV. HSE06, which hadn't been chosen beforehand, did better on the same five, with 0.37 eV in a value and 0.16 eV in a change. The barrier for electrons did worse than predicting no change, with a mean error of 1.2 eV on six junctions, whose values were derived from valence offsets and gaps, or from tunnelling fits that their authors call underestimates (Kim et al., 2017 and 2019; Cho et al., 2021). Alloys and the gaps are unchecked.", "properties": {"barrier for holes": {"bar": "missed, with too few cases, an error in a change of 0.43 eV, against a bar of 0.35 and 0.73 for predicting no change, and an error in a value of 0.58 eV, against a bar of 0.17", "least_change_taken_as_resolved": "0.75 eV"}}, "failed": {"barrier for electrons": "an error in a change of 0.83 eV, against a bar of 0.13 and 0.27 for predicting no change"}}, "warnings": "An alloy is one small ordered cell, the interfaces are undoped, and the atoms don't vibrate. Whether a layer could be grown, or would relax its strain, separate or take another structure, is untested. Each bulk layer keeps a centre of inversion, so a ferroelectric is calculated unpolarised. The superlattice's free planes can polarise. In five junctions with a titanate, barring their moves in the plane changed the r²SCAN line-up by up to 0.05 eV. Relaxed in the DFT code's r²SCAN, eleven alloys' lattice constants lay from 0.1% below to 0.8% above the interpolated ones, so an alloy's strains can be out by that much. Two B cations in equal amounts are in rock-salt order, whose gap may be far from a random alloy's. The layers share an AO plane at one interface and a BO₂ plane at the other, and the barriers are the mean of the two. Those planes leave no charge even where the cations' valences differ, so any electron gas is left out.", "definitions": "The barrier for electrons is the second layer's conduction edge less the first's, and that for holes is the first's valence edge less the second's. Of the four methods, the last is the result, and the only one that the check against measurements speaks of. The substrate only sets the lattice in the plane. Strain is positive under tension, against a lattice that in an alloy is interpolated linearly between calculated ones.", "barriers_from_the_first_layer_into_the_second_eV": {"r²SCAN": {"electrons": 0.454, "holes": 0.179}, "HSE06": {"electrons": 0.574, "holes": 0.171}, "dielectric-dependent hybrid": {"electrons": 0.556, "holes": 0.141}, "that hybrid with spin–orbit coupling": {"electrons": 0.556, "holes": 0.141}}, "calculated_alignment": "straddling (type I)", "layers": [{"material": "LaAlO₃", "is_an_ordered_model_of_an_alloy": false, "strains_along_the_cell_vectors_in_the_plane_percent": [1.36, 1.36], "principal_strains_in_the_plane_percent": [1.36, 1.36], "strain_along_the_growth_percent": -1.14, "mean_bonds_A": {"Al–O": 1.915}, "mean_B_O_B_angles_degrees": {"in the plane": 170.8, "across the plane": 166.5}, "electronic_permittivity_r2scan": 4.39, "share_of_exact_exchange": 0.228, "orbitals_of_the_edges_r2scan": {"valence": {"O 2p": 0.943, "La 5p": 0.005, "La 5d": 0.047}, "conduction": {"O 2s": 0.057, "O 2p": 0.024, "La 5d": 0.886, "La 4f": 0.032}}, "gap_eV": {"r²SCAN": 4.057, "HSE06": 4.955, "dielectric-dependent hybrid": 5.507, "that hybrid with spin–orbit coupling": 5.509}, "structure_before_relaxing_A": {"symbols": ["O", "O", "O", "O", "O", "O", "O", "O", "O", "O", "O", "O", "Al", "Al", "Al", "Al", "La", "La", "La", "La"], "cell": [[5.436, 0.0, 0.0], [0.0, 5.436, 0.0], [0.0, 0.0, 7.522728]], "positions": [[1.2231, 1.4949, -0.188079], [3.9411, 1.2231, 0.188079], [1.4949, 4.2129, -0.188079], [4.2129, 3.9411, 0.188079], [0.271785, 0.0, 1.880682], [2.446215, 2.718, 1.880682], [1.2231, 1.4949, 3.949443], [3.9411, 1.2231, 3.573285], [1.4949, 4.2129, 3.949443], [4.2129, 3.9411, 3.573285], [-0.271785, 0.0, 5.642046], [2.989785, 2.718, 5.642046], [0.0, 0.0, 0.0], [2.718, 2.718, 0.0], [0.0, 0.0, 3.761364], [2.718, 2.718, 3.761364], [2.718, 0.0, 1.880682], [0.0, 2.718, 1.880682], [2.718, 0.0, 5.642046], [0.0, 2.718, 5.642046]]}, "structure_after_relaxing_A": {"symbols": ["O", "O", "O", "O", "O", "O", "O", "O", "O", "O", "O", "O", "Al", "Al", "Al", "Al", "La", "La", "La", "La"], "cell": [[5.436, 0.0, 0.0], [0.0, 5.436, 0.0], [0.0, 0.0, 7.497545]], "positions": [[1.358802, 1.359217, 7.342365], [4.076802, 1.358783, 0.15518], [1.359198, 4.077217, 7.342365], [4.077198, 4.076783, 0.15518], [0.221568, 2.7e-05, 1.874386], [2.496432, 2.718027, 1.874386], [1.358802, 1.359217, 3.903953], [4.076802, 1.358783, 3.593593], [1.359198, 4.077217, 3.903953], [4.077198, 4.076783, 3.593593], [5.214432, -2.7e-05, 5.623159], [2.939568, 2.717973, 5.623159], [0.0, -0.0, 0.0], [2.718, 2.718, 0.0], [0.0, -0.0, 3.748773], [2.718, 2.718, 3.748773], [2.718262, -0.000109, 1.874386], [-0.000262, 2.717891, 1.874386], [2.717738, 0.000109, 5.623159], [0.000262, 2.718109, 5.623159]]}}, {"material": "LaAl₀.₅Ga₀.₅O₃", "is_an_ordered_model_of_an_alloy": true, "strains_along_the_cell_vectors_in_the_plane_percent": [0.0, 0.0], "principal_strains_in_the_plane_percent": [0.0, 0.0], "strain_along_the_growth_percent": -0.05, "mean_bonds_A": {"Al–O": 1.905, "Ga–O": 1.974}, "mean_B_O_B_angles_degrees": {"in the plane": 164.3, "across the plane": 165.0}, "electronic_permittivity_r2scan": 4.48, "share_of_exact_exchange": 0.223, "orbitals_of_the_edges_r2scan": {"valence": {"O 2p": 0.936, "La 5p": 0.008, "La 5d": 0.048, "La 4f": 0.006}, "conduction": {"O 2s": 0.049, "O 2p": 0.043, "La 5d": 0.733, "La 4f": 0.175}}, "gap_eV": {"r²SCAN": 4.69, "HSE06": 5.7, "dielectric-dependent hybrid": 6.204, "that hybrid with spin–orbit coupling": 6.206}, "structure_before_relaxing_A": {"symbols": ["O", "O", "O", "O", "O", "O", "O", "O", "O", "O", "O", "O", "Al", "Ga", "Ga", "Al", "La", "La", "La", "La"], "cell": [[5.436, 0.0, 0.0], [0.0, 5.436, 0.0], [0.0, 0.0, 7.687]], "positions": [[1.2231, 1.4949, -0.192192], [3.9411, 1.2231, 0.192192], [1.4949, 4.2129, -0.192192], [4.2129, 3.9411, 0.192192], [0.271776, 0.0, 1.92175], [2.446224, 2.718, 1.92175], [1.4949, 1.2231, 4.035692], [4.2129, 1.4949, 3.651308], [1.2231, 3.9411, 4.035692], [3.9411, 4.2129, 3.651308], [-0.271776, 0.0, 5.76525], [2.989776, 2.718, 5.76525], [0.0, 0.0, 0.0], [2.718, 2.718, 0.0], [0.0, 0.0, 3.8435], [2.718, 2.718, 3.8435], [2.718, 0.0, 1.92175], [0.0, 2.718, 1.92175], [2.718, 0.0, 5.76525], [0.0, 2.718, 5.76525]]}, "structure_after_relaxing_A": {"symbols": ["O", "O", "O", "O", "O", "O", "O", "O", "O", "O", "O", "O", "Al", "Ga", "Ga", "Al", "La", "La", "La", "La"], "cell": [[5.436, 0.0, 0.0], [0.0, 5.436, 0.0], [-2.8e-05, -0.063692, 7.683504]], "positions": [[1.195308, 1.410976, 7.501142], [3.963988, 1.195227, 0.17393], [1.471984, 4.177081, 7.509574], [4.240664, 3.961332, 0.182362], [0.252501, -0.002888, 1.886385], [2.465485, 2.689042, 1.955368], [1.52265, 1.211486, 4.024114], [4.189998, 1.490927, 3.667822], [1.245974, 3.881381, 4.015683], [3.913322, 4.160822, 3.65939], [5.183471, -0.060804, 5.79712], [2.970487, 2.683266, 5.728137], [-0.0, -0.0, 0.0], [2.718, 2.718, 0.0], [-1.4e-05, -0.031846, 3.841752], [2.717986, 2.686154, 3.841752], [2.717599, -0.013992, 1.920354], [0.000387, 2.700146, 1.921398], [2.718373, -0.0497, 5.76315], [-0.000415, 2.672162, 5.762106]]}}], "superlattice": {"thicknesses_A": {"LaAl₀.₅Ga₀.₅O₃": 21.1, "LaAlO₃": 24.4}, "atoms_held": [1, 3, 6, 8, 11, 14, 17, 20, 23, 26, 29, 31, 34, 36, 39, 42, 45, 48, 51, 53, 56, 59, 63, 66, 70, 73, 76, 79, 82, 85, 89, 92, 95, 98, 102, 105, 108, 111, 115, 118], "structure_before_relaxing_A": {"symbols": ["O", "O", "O", "O", "O", "O", "O", "O", "O", "O", "O", "O", "O", "O", "O", "O", "O", "O", "O", "O", "O", "O", "O", "O", "O", "O", "O", "O", "O", "O", "O", "O", "O", "Al", "Al", "Al", "Ga", "Ga", "Ga", "Ga", "Ga", "Al", "Al", "Al", "La", "La", "La", "La", "La", "La", "La", "La", "La", "La", "La", "O", "O", "O", "O", "O", "O", "O", "O", "O", "O", "O", "O", "O", "O", "O", "O", "O", "O", "O", "O", "O", "O", "O", "O", "O", "O", "O", "O", "O", "O", "O", "O", "O", "O", "O", "O", "O", "O", "O", "Al", "Al", "Al", "Al", "Al", "Al", "Al", "Al", "Al", "Al", "Al", "Al", "Al", "La", "La", "La", "La", "La", "La", "La", "La", "La", "La", "La", "La", "La"], "cell": [[5.436, 0.0, 0.0], [0.0, 5.436, 0.0], [-7.7e-05, -0.175153, 45.496657]], "positions": [[1.195259, 1.299515, 45.314295], [1.195308, 1.410976, 7.501142], [1.19528, 1.347284, 15.184646], [3.96396, 1.131535, 7.857434], [3.963932, 1.067843, 15.540938], [1.471935, 4.06562, 45.322727], [1.471984, 4.177081, 7.509574], [1.471956, 4.113389, 15.193078], [4.240636, 3.89764, 7.865866], [4.240608, 3.833948, 15.54937], [0.252501, -0.002888, 1.886385], [0.252473, 5.36942, 9.569889], [0.252445, 5.305728, 17.253393], [2.465485, 2.689042, 1.955368], [2.465457, 2.62535, 9.638872], [2.465429, 2.561658, 17.322376], [1.52265, 1.211486, 4.024114], [1.522622, 1.147794, 11.707618], [1.522594, 1.084102, 19.391122], [4.189998, 1.490927, 3.667822], [4.18997, 1.427235, 11.351326], [4.189942, 1.363543, 19.03483], [1.245974, 3.881381, 4.015683], [1.245946, 3.817689, 11.699187], [1.245918, 3.753997, 19.382691], [3.913322, 4.160822, 3.65939], [3.913294, 4.09713, 11.342894], [3.913266, 4.033438, 19.026398], [5.183471, 5.375196, 5.79712], [5.183443, 5.311504, 13.480624], [2.970487, 2.683266, 5.728137], [2.970459, 2.619574, 13.411641], [2.970431, 2.555882, 21.095145], [-0.0, -0.0, -0.0], [5.435972, 5.372308, 7.683504], [5.435944, 5.308616, 15.367008], [2.717972, 2.654308, 7.683504], [2.717944, 2.590616, 15.367008], [5.435986, 5.404154, 3.841752], [5.435958, 5.340462, 11.525256], [5.43593, 5.27677, 19.20876], [2.717986, 2.686154, 3.841752], [2.717958, 2.622462, 11.525256], [2.71793, 2.55877, 19.20876], [2.717599, 5.422008, 1.920354], [2.717571, 5.358316, 9.603858], [2.717543, 5.294624, 17.287362], [0.000387, 2.700146, 1.921398], [0.000359, 2.636454, 9.604902], [0.000331, 2.572762, 17.288406], [2.718373, 5.3863, 5.76315], [2.718345, 5.322608, 13.446654], [5.435585, 2.672162, 5.762106], [5.435557, 2.60847, 13.44561], [5.435529, 2.544778, 21.129114], [1.358725, 1.184064, 22.848842], [1.358725, 1.184064, 30.346387], [1.358725, 1.184064, 37.843932], [4.076725, 1.18363, 23.159202], [4.076725, 1.18363, 30.656747], [4.076725, 1.18363, 38.154292], [4.076802, 1.358783, 0.15518], [1.359121, 3.902064, 22.848842], [1.359121, 3.902064, 30.346387], [1.359121, 3.902064, 37.843932], [4.077121, 3.90163, 23.159202], [4.077121, 3.90163, 30.656747], [4.077121, 3.90163, 38.154292], [4.077198, 4.076783, 0.15518], [0.221491, 5.260874, 24.878408], [0.221491, 5.260874, 32.375953], [0.221491, 5.260874, 39.873498], [2.496355, 2.542874, 24.878408], [2.496355, 2.542874, 32.375953], [2.496355, 2.542874, 39.873498], [1.358725, 1.184064, 26.907975], [1.358725, 1.184064, 34.40552], [1.358725, 1.184064, 41.903065], [4.076725, 1.18363, 26.597615], [4.076725, 1.18363, 34.09516], [4.076725, 1.18363, 41.592705], [1.359121, 3.902064, 26.907975], [1.359121, 3.902064, 34.40552], [1.359121, 3.902064, 41.903065], [4.077121, 3.90163, 26.597615], [4.077121, 3.90163, 34.09516], [4.077121, 3.90163, 41.592705], [5.214355, 5.26082, 21.129636], [5.214355, 5.26082, 28.627181], [5.214355, 5.26082, 36.124726], [5.214355, 5.26082, 43.622271], [2.939491, 2.54282, 28.627181], [2.939491, 2.54282, 36.124726], [2.939491, 2.54282, 43.622271], [5.435923, 5.260847, 23.004022], [5.435923, 5.260847, 30.501567], [5.435923, 5.260847, 37.999112], [2.717923, 2.542847, 23.004022], [2.717923, 2.542847, 30.501567], [2.717923, 2.542847, 37.999112], [2.718, 2.718, -0.0], [5.435923, 5.260847, 26.752795], [5.435923, 5.260847, 34.25034], [5.435923, 5.260847, 41.747885], [2.717923, 2.542847, 26.752795], [2.717923, 2.542847, 34.25034], [2.717923, 2.542847, 41.747885], [2.718185, 5.260738, 24.878408], [2.718185, 5.260738, 32.375953], [2.718185, 5.260738, 39.873498], [5.435661, 2.542738, 24.878408], [5.435661, 2.542738, 32.375953], [5.435661, 2.542738, 39.873498], [2.717661, 5.260956, 21.129636], [2.717661, 5.260956, 28.627181], [2.717661, 5.260956, 36.124726], [2.717661, 5.260956, 43.622271], [0.000185, 2.542956, 28.627181], [0.000185, 2.542956, 36.124726], [0.000185, 2.542956, 43.622271]]}, "structure_after_relaxing_A": {"symbols": ["O", "O", "O", "O", "O", "O", "O", "O", "O", "O", "O", "O", "O", "O", "O", "O", "O", "O", "O", "O", "O", "O", "O", "O", "O", "O", "O", "O", "O", "O", "O", "O", "O", "Al", "Al", "Al", "Ga", "Ga", "Ga", "Ga", "Ga", "Al", "Al", "Al", "La", "La", "La", "La", "La", "La", "La", "La", "La", "La", "La", "O", "O", "O", "O", "O", "O", "O", "O", "O", "O", "O", "O", "O", "O", "O", "O", "O", "O", "O", "O", "O", "O", "O", "O", "O", "O", "O", "O", "O", "O", "O", "O", "O", "O", "O", "O", "O", "O", "O", "Al", "Al", "Al", "Al", "Al", "Al", "Al", "Al", "Al", "Al", "Al", "Al", "Al", "La", "La", "La", "La", "La", "La", "La", "La", "La", "La", "La", "La", "La"], "cell": [[5.436, 0.0, 0.0], [0.0, 5.436, 0.0], [-7.7e-05, -0.175153, 45.496657]], "positions": [[1.314937, 1.220327, 45.356835], [1.195308, 1.410976, 7.501142], [1.194808, 1.348269, 15.185263], [3.96396, 1.131535, 7.857434], [3.963524, 1.066978, 15.543048], [1.403245, 3.935231, 45.362028], [1.471984, 4.177081, 7.509574], [1.472657, 4.114666, 15.192283], [4.240636, 3.89764, 7.865866], [4.241932, 3.83318, 15.550004], [0.240984, -0.021276, 1.88597], [0.252473, 5.36942, 9.569889], [0.253722, 5.30619, 17.2523], [2.483301, 2.684089, 1.919203], [2.465457, 2.62535, 9.638872], [2.463764, 2.567217, 17.32276], [1.523676, 1.212698, 4.008331], [1.522622, 1.147794, 11.707618], [1.515314, 1.096244, 19.387872], [4.192184, 1.497193, 3.658736], [4.18997, 1.427235, 11.351326], [4.178479, 1.356248, 19.03239], [1.244292, 3.879303, 4.002235], [1.245946, 3.817689, 11.699187], [1.257235, 3.765833, 19.385135], [3.90732, 4.166586, 3.654027], [3.913294, 4.09713, 11.342894], [3.925479, 4.023152, 19.028528], [5.185171, 5.376325, 5.792339], [5.183443, 5.311504, 13.480624], [2.96901, 2.683242, 5.72179], [2.970459, 2.619574, 13.411641], [2.957902, 2.56656, 21.114489], [-0.000177, -0.006212, 0.01565], [5.435972, 5.372308, 7.683504], [5.43637, 5.308524, 15.365969], [2.717972, 2.654308, 7.683504], [2.717794, 2.591042, 15.368215], [5.433866, 5.407513, 3.836205], [5.435958, 5.340462, 11.525256], [5.437712, 5.277205, 19.202539], [2.717645, 2.689917, 3.821962], [2.717958, 2.622462, 11.525256], [2.718867, 2.558952, 19.217267], [2.719573, 5.442634, 1.911091], [2.717571, 5.358316, 9.603858], [2.719012, 5.292726, 17.288076], [-0.001304, 2.723076, 1.911519], [0.000359, 2.636454, 9.604902], [0.00103, 2.571068, 17.288087], [2.71671, 5.386785, 5.757977], [2.718345, 5.322608, 13.446654], [5.434899, 2.672701, 5.757756], [5.435557, 2.60847, 13.44561], [5.437597, 2.526821, 21.120884], [1.333301, 1.214942, 22.837861], [1.358725, 1.184064, 30.346387], [1.353231, 1.18885, 37.846411], [4.046324, 1.15764, 23.166286], [4.076725, 1.18363, 30.656747], [4.071453, 1.177952, 38.159596], [4.034957, 1.307998, 0.183407], [1.388246, 3.932031, 22.841348], [1.359121, 3.902064, 30.346387], [1.364482, 3.906848, 37.847608], [4.108179, 3.872441, 23.169538], [4.077121, 3.90163, 30.656747], [4.082177, 3.895929, 38.160461], [4.116157, 4.025164, 0.188957], [0.228091, 5.266384, 24.879139], [0.221491, 5.260874, 32.375953], [0.22321, 5.259587, 39.882497], [2.489715, 2.545037, 24.877437], [2.496355, 2.542874, 32.375953], [2.494251, 2.538836, 39.883073], [1.367112, 1.175736, 26.912126], [1.358725, 1.184064, 34.40552], [1.373926, 1.165267, 41.92047], [4.084524, 1.190916, 26.596166], [4.076725, 1.18363, 34.09516], [4.093315, 1.197311, 41.605209], [1.35105, 3.894051, 26.910491], [1.359121, 3.902064, 34.40552], [1.342958, 3.883462, 41.917853], [4.070192, 3.909215, 26.59481], [4.077121, 3.90163, 34.09516], [4.060121, 3.915674, 41.602334], [5.190082, 5.275973, 21.147578], [5.212707, 5.261021, 28.627435], [5.214355, 5.26082, 36.124726], [5.210396, 5.248958, 43.640638], [2.941391, 2.544161, 28.626917], [2.939491, 2.54282, 36.124726], [2.943877, 2.537211, 43.642271], [5.435587, 5.260127, 23.012519], [5.435923, 5.260847, 30.501567], [5.43631, 5.260606, 38.003648], [2.721161, 2.542703, 22.999583], [2.717923, 2.542847, 30.501567], [2.717436, 2.542256, 38.003849], [2.715812, 2.710971, 0.028527], [5.437399, 5.260183, 26.753921], [5.435923, 5.260847, 34.25034], [5.435188, 5.25863, 41.760808], [2.717063, 2.541831, 26.752032], [2.717923, 2.542847, 34.25034], [2.717843, 2.541046, 41.762701], [2.720304, 5.255693, 24.877805], [2.718185, 5.260738, 32.375953], [2.718867, 5.261806, 39.882609], [5.43591, 2.537464, 24.878234], [5.435661, 2.542738, 32.375953], [5.434825, 2.543616, 39.882697], [2.715721, 5.243814, 21.120828], [2.717937, 5.258715, 28.627011], [2.717661, 5.260956, 36.124726], [2.715186, 5.26156, 43.641491], [3.8e-05, 2.540893, 28.627083], [0.000185, 2.542956, 36.124726], [0.000201, 2.544195, 43.641114]]}}, "run_times": ["r²SCAN relaxation of a strained layer in the DFT code, 4 runs (20 atoms): 54 to 100 s each on 16 vCPUs (Intel Xeon).", "r²SCAN bands and permittivity of a strained layer in the DFT code, 2 runs (20 atoms): 139 to 184 s each on 16 vCPUs (Intel Xeon).", "r²SCAN, HSE06, dielectric-dependent hybrid and spin–orbit levels of a strained layer in the DFT code, 2 runs (20 atoms): 169 to 219 s each on 16 vCPUs (AMD EPYC, Intel Xeon).", "r²SCAN relaxation of the superlattice (120 atoms): 468 s on 16 vCPUs (Intel Xeon)."]}